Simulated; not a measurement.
{"formula": "Y2Te3", "space_group": "P2_1/m", "property": "orbital make-up of the electronic states", "method": {"name": "r²SCAN+rVV10, with Löwdin's projections of the states", "program": "our DFT code", "known_error": "In our tests on 61 crystals, our DFT code and VASP agreed within 0.05 eV on a centre and 1 point on a share nine times in ten, but another choice of orbitals often changes a share by 10 to 60% of itself, and typically moves a centre by 0.1 eV, or by 0.3 for an early metal's d and 0.7 for a metal's p."}, "notes": ["Our DFT code projects the states on free atoms' orbitals, made orthogonal by Löwdin's method, and our own script averages over energy, so counts and shares are approximate.", "A shell's centre is the mean energy of the middle 80% of its filled states, over all its element's atoms, and its marks are the means around their 10% and 90% points. Its count includes its share of the bonds, so a formally empty shell has one too.", "Energies are from the valence-band top, and states are counted down to −17 eV. A shell may have gaps between its marks, so its centre is a mean and needn't be a level. Weight in a distant band can pull a mark far out, and the centre too.", "The shares of the highest filled and the lowest empty state are means over any states that are degenerate with them. Those within 0.3 eV can differ, since a flatter band nearby can outweigh that state.", "The rest of the states lies in shells that aren't named, such as most elements' outer s, or in no orbital, as between the atoms. Most metals' empty p shells aren't projected on, so their neighbours' counts and shares take in part of that weight.", "The d shell of Y is wide enough to take in part of the neighbours' states, so its weight in the filled states can be too high.", "These states are calculated without spin–orbit coupling, which would split Te 5p.", "The remaining notes are on the crystal's structure and ground state.", "Without spin–orbit coupling, a narrow gap in r²SCAN+rVV10 of a compound of Sb, Te, Hg or Tl can be too wide as well as too narrow.", "With spin–orbit coupling a gap in r²SCAN+rVV10 is usually too narrow, so it needn't be nearer the real one than the gap without."], "caution": "The crystal's structure or ground state is in some doubt; see the notes after the results.", "structure": {"cell": {"a": 7.549, "b": 4.354, "c": 10.895, "beta": 101.52}, "sites": [["Y", "2e", 0.1409, 0.25, 0.1435], ["Y", "2e", 0.2679, 0.25, 0.5167], ["Te", "2e", 0.5211, 0.25, 0.3263], ["Te", "2e", 0.7515, 0.25, 0.0123], ["Te", "2e", 0.9533, 0.25, 0.6589]], "relaxed_in": "r²SCAN+rVV10", "starting_structure": "a calculated one from the Alexandria database"}, "values": {"filled_shells": {"Y 4d": {"electrons_per_atom": 1.8, "centre_eV": null, "lower_mark_eV": null, "upper_mark_eV": -0.9}, "Te 5s": {"electrons_per_atom": 1.7, "centre_eV": -10.38, "lower_mark_eV": -11.0, "upper_mark_eV": -9.1}, "Te 5p": {"electrons_per_atom": 4.6, "centre_eV": -1.94, "lower_mark_eV": -3.4, "upper_mark_eV": -0.7}}, "shares_within_0.3_eV_of_the_valence_band_top_percent": {"Te 5p": 86, "Y 4d": 11, "Te 5s": 1, "the rest": 2}, "shares_within_0.3_eV_of_the_conduction_band_bottom_percent": {"Y 4d": 84, "Te 5p": 9, "Te 5s": 1, "the rest": 6}, "shares_of_the_highest_filled_state_percent": {"Te 5p": 88, "Y 4d": 9, "Te 5s": 1, "the rest": 2}, "shares_of_the_lowest_empty_state_percent": {"Y 4d": 78, "Te 5p": 13, "Te 5s": 1, "the rest": 8}}, "ground_state": {"method": "r²SCAN+rVV10", "program": "our DFT code", "energy_above_hull_meV_per_atom": 46, "magnetic_order": "none"}, "notes_on_the_results": {"notes": ["Part of Y 4d lies far down, among the s bands, which pull its lower mark down to −8.6 eV, and can pull its centre too, which comes out at −2.52 eV, so neither is given as a value.", "The remaining notes are on the crystal's structure and ground state.", "The crystal lies 46 meV per atom above another structure of this formula, one from the Materials Project in space group Fddd."]}, "run_times": {"this_property": ["Our DFT code, r²SCAN+rVV10 single point with density of states (10 atoms, 72 k-points, 624-point k-mesh for the density of states): 43 s on 16 vCPUs (Intel Xeon)."]}}